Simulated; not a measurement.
{"formula": "Sr2Au6AlSi", "space_group": "R-3m", "property": "relaxed structure and formation energy", "method": {"name": "r²SCAN", "program": "dft", "known_error": "On alloys and other crystals with few anions or none in our tests, it missed measured formation enthalpies by 0.05 eV per atom and volumes by 1.5% on average. Its competing phases and elements may have used any of our builds. Put on one zero, their energies agreed within 0.13 meV per atom in nine of ten, but about one magnetic run in fifty ended in another state."}, "notes": ["A learned potential took the relaxation's first steps, and DFT finished it. No distortion of lower symmetry was looked for, except any that an order of spins or orbitals brings, so the crystal may be unstable against one.", "The values with spin–orbit coupling rest on a further run, with no atom moved. All the others leave it out.", "The hull is built from a list of measured and predicted phases of these elements, in the same method. Most of those were relaxed by a learned potential and then loosely by DFT, which in a few left the potential's cell as it was.", "In our tests the cohesive energies of 22 transition metals missed by 0.4 eV per atom on average, and a compound carries its elements' errors in proportion.", "The states at the Fermi level are averaged over about 0.1 eV.", "The formation energy is relative to fcc Sr (ferromagnetic in r²SCAN, unlike the real metal; the moments lower that metal by about 8 meV per Sr atom), fcc Au, fcc Al and diamond Si.", "Our list of phases has no other structure of this formula, so none was compared."], "values": {"formation_energy_eV_per_atom": -0.573, "energy_above_hull_meV_per_atom": 72, "cohesive_energy_eV_per_atom": 3.81, "band_gap_eV": 0.0, "states_at_fermi_level_per_eV_per_atom": 0.32, "unenhanced_sommerfeld_coefficient_mJ_per_K2_per_mol_of_atoms": 0.74, "density_g_per_cm3": 10.32, "volume_Å3_per_atom": 22.71, "magnetic_order": "none", "formation_energy_with_spin_orbit_eV_per_atom": -0.582, "band_gap_with_spin_orbit_eV": 0.0, "states_at_fermi_level_with_spin_orbit_per_eV_per_atom": 0.32, "dimensions_of_bonding": 3, "is_polar": false, "nearest_neighbours_Å": {"Au–Si": 2.43, "Au–Al": 2.53, "Sr–Au": 3.46}, "neighbours": {"Sr": "12 Au (3 at 3.46, 3 at 3.52 and 6 at 3.55 Å), 1 Si at 3.71 Å, 3 Al at 3.99 Å and 3 Sr at 4.24 Å [3 more Si at 4.40 Å]", "Au": "1 Si at 2.43 Å, 1 Al at 2.53 Å (Si–Au–Al 155°), 4 Au (2 at 2.89 and 2 at 2.97 Å) and 4 Sr (1 at 3.46, 1 at 3.52 and 2 at 3.55 Å)", "Al": "6 Au at 2.53 Å", "Si": "6 Au at 2.43 Å and 2 Sr at 3.71 Å [6 more Sr at 4.40 Å]"}, "lowest_mixture_of_other_formulas": [{"formula": "SrAu3Si", "space_group": "P4/nmm", "share_of_atoms": 0.5, "formation_energy_eV_per_atom": -0.606, "structure_is_by_analogy": true}, {"formula": "Sr2Au6Al3", "space_group": "R-3c", "share_of_atoms": 0.367, "formation_energy_eV_per_atom": -0.702, "structure_is_by_analogy": true}, {"formula": "SrAu5", "space_group": "P6/mmm", "share_of_atoms": 0.067, "formation_energy_eV_per_atom": -0.482, "structure_is_from": "the Materials Project"}, {"formula": "SrAu2", "space_group": "Imma", "share_of_atoms": 0.067, "formation_energy_eV_per_atom": -0.793, "structure_is_from": "the Materials Project"}], "energy_above_that_mixture_meV_per_atom": 72}, "structure": {"cell": {"a": 6.751, "c": 17.265}, "sites": [["Sr", "6c", 0, 0, 0.2852], ["Au", "18h", 0.1427, 0.8573, 0.1099], ["Al", "3a", 0, 0, 0], ["Si", "3b", 0, 0, 0.5]], "relaxed_in": "r²SCAN", "before_relaxation": {"source": "a calculated one from the Alexandria database", "space_group": "R-3m", "cell": {"a": 6.803, "c": 17.501}, "sites": [["Sr", "6c", 0, 0, 0.2836], ["Au", "18h", 0.1442, 0.8558, 0.1079], ["Al", "3a", 0, 0, 0], ["Si", "3b", 0, 0, 0.5]]}}, "notes_on_the_results": {"notes": ["No lower state came from starting with parallel spins."]}, "run_times": {"relaxation_and_ground_state": ["The learned potential PET-MAD, first guess at the structure, which DFT may not use (10 atoms): 8 s on 4 vCPUs (AMD EPYC).", "r²SCAN single point, 5 runs (10 atoms): from 9 s (162 k-points, light settings) to 21 s (432 k-points) on 4 vCPUs (AMD EPYC), summing to 69 s.", "r²SCAN relaxation, 2 runs (10 atoms): 13 s (432 k-points, 6 steps) and 14 s (6×6×6 k-mesh, 5 steps) on 16 vCPUs.", "r²SCAN single point with band energies (10 atoms, 6×6×6 k-mesh, bands at 111 k-points): 12 s on 16 vCPUs (Intel Xeon).", "r²SCAN single point with density of states (10 atoms, 108 k-points, 864-point k-mesh for the density of states): 8 s on 16 vCPUs (AMD EPYC).", "r²SCAN+SOC single point with density of states (10 atoms, 108 k-points, 864-point k-mesh for the density of states): 25 s on 16 vCPUs (Intel Xeon).", "Together these used 24 vCPU-minutes."]}}